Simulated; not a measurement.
{"formula": "In3AlF6", "space_group": "Fm-3m", "property": "lattice thermal conductivity", "of": {"temperature_K": 300}, "method": {"name": "harmonic phonons by finite displacements in r²SCAN", "program": "Our DFT code for the forces and phonopy 4.13 for the interpolation, with our own scripts for the force constants and sums", "known_error": "In our tests of r²SCAN, 11 of 136 crystals with a measured structure had an imaginary mode, and in 7 crystals whose lowest mode was at 20i to 73i cm⁻¹, VASP's lay within 9 cm⁻¹ of it."}, "notes": ["The remaining notes are on the crystal's structure and ground state.", "The gap of a halide in r²SCAN is typically 25 to 35% too narrow, by our tests."], "caution": "Some of these results are doubtful; see the notes after them.", "values": {"conductivity_W_per_m_K": null}, "structure": {"cell": {"a": 8.784}, "sites": [["In", "4a", 0, 0, 0], ["In", "8c", 0.25, 0.25, 0.25], ["Al", "4b", 0.5, 0.5, 0.5], ["F", "24e", 0.2937, 0, 0]], "relaxed_in": "r²SCAN", "starting_structure": "a calculated one from the Alexandria database"}, "ground_state": {"method": "r²SCAN", "program": "our DFT code", "energy_above_hull_meV_per_atom": 113, "magnetic_order": "none"}, "notes_on_the_results": {"notes": ["No conductivity was calculated, since the Boltzmann equation needs every phonon to be real.", "There are imaginary modes at 6 of the 6 wavevectors that were calculated. The lowest calculated mode is 89i cm⁻¹ at L. It has 98% of its kinetic energy on F. F moves furthest. So the crystal would distort at 0 K, unless zero-point motion prevents it. Heat can make such a structure stable, which harmonic phonons can't show."]}, "run_times": {"this_property": ["Our DFT code, r²SCAN single point, 5 runs (10 atoms, 128 k-points): 9 to 46 s each on 4 vCPUs (Intel Xeon), summing to 2.7 min.", "Our DFT code, r²SCAN single point, 20 runs: from 17 s (20 atoms, 64 k-points) to 1.7 min (40 atoms, 32 k-points) on 16 vCPUs, summing to 14 min.", "Our DFT code, r²SCAN DFPT permittivity and Born charges with their ground state (10 atoms, 5×5×5 k-mesh, further k-points of its own for the field's response): 20 s on 4 vCPUs (Intel Xeon).", "phonopy, phonon spectrum and thermal properties from given force constants (10 atoms): 3 s on 4 vCPUs (AMD EPYC).", "phonopy, phonon density of states from given force constants (10 atoms): 2 s on 4 vCPUs (AMD EPYC).", "Together these used 3.9 vCPU-hours."]}}